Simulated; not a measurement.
{"material": "amorphous SiO₂/largely crystalline HfO₂ with an oxide layer of 50% Nb and 50% Y", "family": "dipole layers between amorphous silica and largely crystalline hafnia", "design": {"dopant": "Nb", "codopant": "Y", "share": 50}, "added_cations_1e14_per_cm2": {"Nb": 3.63, "Y": 3.63}, "method": "Learned potentials made this structure. NEP89 quenched the two films, and PET-MAD relaxed them, and then, with every mass set to 25 u, melted the middle of the stack at 5000 K, held it at 3200 K for 4.5 ps, cooled it to 1400 K in 9 ps and then to 100 K, and relaxed it. r²SCAN at 500 eV (PAW, Γ point, dipole correction) then relaxed it for up to 12 steps, towards 0.12 eV/Å. Atoms tagged 0 stayed where the potentials put them, and those tagged 2 moved as one body. The undoped stacks' and crystalline oxides' values were calculated beforehand in the DFT code, with the same PAW files. A threshold shift is the vacuum step of a blank, which is the same stack with a layer of HfO₂, less this stack's.", "check_against_measurements": "This method missed its check: for six elements, differences between mean shifts were 0.32 V off, where 0.25 was allowed and predicting no change gives 0.44. That supports a large change's direction, and not its size. The other quantities are unchecked. No measured shift was compared for Nb. Measured with Y alone, in other stacks: −0.14 V for 0.1 nm of its oxide, and −0.22 V for 0.7 nm (Zheng et al., IEEE Transactions on Electron Devices, 2022).", "limits": "There is no silicon channel, gate metal or fixed charge, and the layer was put at the interface by hand. The potentials have no explicit long-range electrostatics. PET-MAD's energies favour large dipoles more than r²SCAN's do, so it probably exaggerates differences between layers. The slab's free faces can set its gap. The melt's height is fixed by an assumed volume for each oxide, which the added thickness mostly repeats.", "note": "This is one small glass. Its step scatters from glass to glass by 0.6 to 1.2 V, depending on the layer, so only the mean of many is a prediction. A state's shares are as the DFT code divides it among the atoms, and another division would give other shares.", "zero_of_the_shifts": "The blank only adds HfO₂ to HfO₂, which should shift nothing, yet its vacuum step lies 0.26 ± 0.05 V from that of the stack with no layer, for an unknown cause. So the zero of these shifts is unsure by about that much, and those from the blank were mostly more negative than the measured ones. This layer's mean shift is negative from the blank and positive from the stack with no layer, so the calculation doesn't show which way it moves a threshold.", "threshold_shift_of_all_cells_V": {"mean": -0.158, "standard_error": 0.061, "cells": 126, "mean_from_the_stack_with_no_layer": 0.104}, "r2SCAN": {"vacuum_step_hafnia_less_silica_eV": -1.117, "slab_gap_eV": 3.48, "highest_filled_state_shares": {"Si": 0.01, "O": 0.95, "Hf": 0.03, "Y": 0.0, "Nb": 0.0}, "lowest_empty_state_shares": {"Si": 0.02, "O": 0.34, "Hf": 0.03, "Y": 0.0, "Nb": 0.6}, "threshold_shift_V": -0.796, "largest_force_left_eV_per_angstrom": 0.061, "dopants": {"Nb": {"effective_coordination_number": 4.42, "oxygen_bond_angstrom": 1.897, "share_of_its_oxygens_on_Si": 0.53, "share_of_its_oxygens_on_Hf": 0.47}, "Y": {"effective_coordination_number": 5.67, "oxygen_bond_angstrom": 2.276, "share_of_its_oxygens_on_Si": 0.38, "share_of_its_oxygens_on_Hf": 0.83}}, "Si_O_Si_bridges": 38, "oxygens_on_one_Si": 20, "O_O_bonds": 0}, "structure_from_the_learned_potentials": {"cell_angstrom": [10.5, 10.5, 29.0], "elements": "Si Si O O O O Si Si O Si Si Si O O Si O O O O O Si Si Si O Si Si O O Si Si O Si O O O O O Si Si O O O O O O O O O O O Si O Si O O O Si O O O Si O O O O O O O O Si Si O O O O O O O O Hf Hf O Hf Hf O O Hf O O Hf Hf O O O Hf O O O O O O O Hf O O Hf Hf Hf Hf O O Hf Hf O O O Hf Hf O O O O O O Hf O O Hf Hf O O O O Hf O O Hf O O O Hf O Hf O Y O Y O Y O O O Nb Nb O O Nb O Y O O O O O O O Nb O", "tags": "010100010111011111010101011000001110111100011011101101011010000110011010122222112222222112211212121211111112222112212221112122121212211111221111111111111111111111111111", "positions_angstrom": [[0.085, 1.847, 6.08], [1.025, 8.136, 9.117], [5.733, 1.923, 8.743], [2.67, 5.675, 13.588], [9.48, 2.924, 5.449], [9.494, 8.159, 6.02], [8.336, 3.964, 6.076], [8.832, 7.923, 16.946], [6.788, 7.422, 5.79], [3.037, 2.129, 11.056], [6.948, 1.818, 9.808], [2.023, 9.79, 11.628], [6.843, 3.628, 5.501], [2.916, 6.279, 10.984], [4.51, 6.63, 10.83], [1.178, 1.592, 15.454], [5.542, 5.405, 10.593], [0.426, 2.19, 20.037], [8.656, 5.58, 5.971], [2.892, 0.517, 10.957], [0.212, 9.227, 6.371], [0.081, 3.331, 11.364], [4.4, 2.756, 8.348], [6.864, 0.499, 10.793], [8.275, 7.118, 6.452], [8.675, 7.192, 9.58], [1.296, 9.054, 10.39], [4.267, 8.167, 5.009], [3.259, 9.254, 5.759], [3.869, 7.798, 8.127], [1.657, 8.867, 5.648], [5.261, 3.991, 5.762], [1.001, 10.191, 12.78], [8.093, 5.837, 10.271], [9.092, 6.824, 13.833], [4.216, 2.88, 5.137], [5.771, 9.474, 20.244], [4.959, 1.654, 13.465], [7.402, 9.538, 11.38], [3.592, 2.942, 9.741], [1.594, 2.156, 5.531], [10.28, 0.24, 5.884], [2.362, 7.375, 8.555], [4.693, 7.691, 9.57], [3.08, 8.643, 12.189], [8.092, 7.309, 8.072], [8.361, 1.545, 9.077], [1.574, 2.717, 11.36], [7.063, 3.267, 10.582], [3.715, 9.208, 7.329], [7.017, 4.856, 11.008], [8.182, 8.55, 10.368], [5.203, 6.975, 5.688], [8.492, 10.029, 12.569], [8.313, 3.641, 7.656], [6.585, 1.939, 13.244], [1.874, 0.455, 16.297], [0.012, 2.103, 7.682], [10.295, 7.12, 9.474], [4.516, 6.73, 7.128], [3.172, 1.799, 5.808], [5.078, 5.465, 5.062], [3.427, 1.845, 7.419], [0.074, 4.628, 12.274], [9.999, 3.474, 9.839], [3.462, 0.288, 5.252], [4.916, 3.97, 7.374], [4.635, 6.931, 12.494], [4.502, 2.432, 14.808], [9.313, 2.744, 8.55], [2.641, 6.952, 12.483], [0.502, 9.185, 7.99], [4.086, 3.31, 17.229], [4.33, 4.357, 22.179], [1.854, 2.602, 23.936], [4.663, 6.107, 23.99], [9.912, 2.6, 23.991], [1.854, 6.104, 23.937], [5.696, 3.071, 19.895], [0.568, 5.494, 14.02], [3.22, 9.604, 22.463], [7.103, 9.605, 23.935], [5.808, 7.853, 23.565], [0.556, 4.349, 23.566], [4.33, 0.855, 22.179], [1.802, 7.854, 21.978], [0.555, 7.85, 23.565], [8.005, 6.624, 16.412], [5.92, 7.988, 15.044], [0.558, 0.85, 23.566], [8.471, 9.603, 22.463], [6.364, 1.047, 16.273], [3.691, 5.839, 20.201], [9.582, 0.851, 22.178], [6.083, 1.036, 20.043], [7.053, 7.85, 21.978], [6.117, 4.935, 18.246], [1.854, 9.602, 23.936], [3.023, 9.71, 20.39], [7.104, 6.105, 23.938], [7.884, 6.236, 20.265], [1.49, 4.338, 15.443], [7.463, 4.341, 19.656], [0.708, 6.992, 15.473], [3.159, 2.593, 20.338], [0.677, 8.014, 19.554], [0.526, 4.326, 20.002], [3.219, 6.106, 22.464], [5.805, 0.853, 23.566], [4.662, 9.603, 23.99], [7.1, 2.602, 23.935], [8.139, 0.237, 16.76], [2.315, 7.664, 16.298], [9.913, 6.101, 23.988], [1.803, 4.353, 21.98], [5.784, 7.546, 18.472], [8.469, 2.6, 22.464], [8.47, 6.101, 22.463], [4.66, 2.606, 23.991], [9.997, 7.629, 18.025], [7.432, 0.803, 18.675], [4.8, 0.058, 13.615], [9.58, 4.349, 22.179], [1.863, 4.177, 18.577], [3.22, 2.605, 22.463], [7.052, 0.852, 21.979], [0.396, 6.254, 20.331], [5.805, 4.354, 23.567], [5.907, 6.389, 16.808], [7.05, 4.354, 21.98], [9.214, 4.36, 14.848], [1.803, 0.855, 21.978], [9.581, 7.852, 22.176], [7.241, 8.19, 19.78], [8.55, 9.606, 20.39], [1.895, 1.145, 17.811], [9.375, 0.925, 19.623], [9.366, 4.21, 18.846], [4.331, 7.855, 22.177], [9.912, 9.6, 23.99], [2.086, 0.898, 19.801], [2.272, 7.883, 18.38], [3.993, 4.092, 19.199], [0.46, 10.062, 19.701], [3.687, 4.48, 15.152], [7.296, 4.935, 12.612], [4.076, 7.949, 19.694], [3.504, 0.238, 16.09], [10.49, 8.778, 14.043], [6.136, 5.142, 15.194], [3.879, 6.253, 16.586], [6.246, 8.812, 12.171], [4.907, 8.613, 13.664], [4.659, 1.519, 16.802], [9.631, 1.225, 17.613], [4.616, 0.922, 18.583], [8.348, 1.327, 13.192], [8.795, 1.109, 14.912], [0.556, 3.04, 16.918], [7.846, 8.908, 17.849], [1.297, 9.466, 16.098], [1.04, 7.234, 12.808], [3.322, 8.209, 14.676], [9.059, 9.068, 15.797], [4.141, 2.365, 12.247], [8.206, 2.469, 20.428], [7.901, 5.506, 14.349], [9.533, 2.282, 12.141]]}, "structure_after_r2SCAN": {"cell_angstrom": [10.5, 10.5, 29.0], "elements": "Si Si O O O O Si Si O Si Si Si O O Si O O O O O Si Si Si O Si Si O O Si Si O Si O O O O O Si Si O O O O O O O O O O O Si O Si O O O Si O O O Si O O O O O O O O Si Si O O O O O O O O Hf Hf O Hf Hf O O Hf O O Hf Hf O O O Hf O O O O O O O Hf O O Hf Hf Hf Hf O O Hf Hf O O O Hf Hf O O O O O O Hf O O Hf Hf O O O O Hf O O Hf O O O Hf O Hf O Y O Y O Y O O O Nb Nb O O Nb O Y O O O O O O O Nb O", "tags": "010100010111011111010101011000001110111100011011101101011010000110011010122222112222222112211212121211111112222112212221112122121212211111221111111111111111111111111111", "positions_angstrom": [[0.085, 1.847, 6.08], [1.032, 8.15, 9.108], [5.733, 1.923, 8.743], [2.602, 5.966, 13.467], [9.48, 2.924, 5.449], [9.494, 8.159, 6.02], [8.336, 3.964, 6.076], [8.747, 8.312, 16.698], [6.788, 7.422, 5.79], [2.956, 2.304, 10.945], [6.956, 1.906, 9.796], [2.009, 9.987, 11.481], [6.843, 3.628, 5.501], [2.915, 6.429, 10.928], [4.517, 6.726, 10.823], [0.886, 1.916, 15.114], [5.525, 5.474, 10.65], [0.28, 2.687, 19.648], [8.656, 5.58, 5.971], [2.844, 0.701, 10.766], [0.212, 9.227, 6.371], [0.03, 3.504, 11.296], [4.4, 2.756, 8.348], [6.953, 0.656, 10.891], [8.275, 7.118, 6.452], [8.68, 7.24, 9.574], [1.288, 9.145, 10.318], [4.267, 8.167, 5.009], [3.259, 9.254, 5.759], [3.869, 7.798, 8.127], [1.657, 8.867, 5.648], [5.261, 3.991, 5.762], [1.01, 10.432, 12.625], [8.078, 5.922, 10.295], [8.988, 7.02, 13.638], [4.216, 2.88, 5.137], [5.614, 9.938, 19.984], [4.87, 1.919, 13.32], [7.464, 9.616, 11.358], [3.546, 3.104, 9.655], [1.594, 2.156, 5.531], [10.28, 0.24, 5.884], [2.362, 7.375, 8.555], [4.727, 7.751, 9.543], [3.095, 8.863, 12.032], [8.092, 7.309, 8.072], [8.364, 1.558, 9.087], [1.512, 2.887, 11.296], [7.062, 3.366, 10.522], [3.715, 9.208, 7.329], [7.012, 4.936, 11.023], [8.19, 8.634, 10.311], [5.203, 6.975, 5.688], [8.563, 10.127, 12.505], [8.313, 3.641, 7.656], [6.465, 2.21, 13.082], [1.645, 0.825, 15.961], [0.012, 2.103, 7.682], [10.3, 7.149, 9.497], [4.516, 6.73, 7.128], [3.172, 1.799, 5.808], [5.078, 5.465, 5.062], [3.427, 1.845, 7.419], [0.004, 4.824, 12.164], [9.972, 3.585, 9.768], [3.462, 0.288, 5.252], [4.916, 3.97, 7.374], [4.62, 7.142, 12.448], [4.388, 2.741, 14.622], [9.313, 2.744, 8.55], [2.592, 7.208, 12.361], [0.502, 9.185, 7.99], [3.979, 3.656, 16.998], [4.159, 4.866, 21.857], [1.682, 3.11, 23.615], [4.491, 6.615, 23.668], [9.741, 3.108, 23.669], [1.682, 6.613, 23.615], [5.531, 3.516, 19.598], [0.525, 5.761, 13.864], [3.048, 10.112, 22.142], [6.931, 10.114, 23.613], [5.636, 8.361, 23.243], [0.385, 4.858, 23.244], [4.159, 1.363, 21.858], [1.631, 8.363, 21.656], [0.384, 8.359, 23.243], [7.919, 6.985, 16.22], [5.779, 8.4, 14.998], [0.387, 1.359, 23.244], [8.299, 10.111, 22.141], [6.123, 1.284, 16.05], [3.512, 6.356, 19.918], [9.411, 1.36, 21.857], [5.869, 1.49, 19.756], [6.881, 8.359, 21.656], [5.899, 5.419, 18.035], [1.682, 10.111, 23.615], [2.823, 10.183, 20.088], [6.933, 6.614, 23.616], [7.73, 6.719, 19.964], [1.481, 4.616, 15.232], [7.3, 4.817, 19.372], [0.564, 7.281, 15.286], [2.989, 3.107, 20.021], [0.566, 8.523, 19.333], [0.381, 4.83, 19.655], [3.048, 6.615, 22.142], [5.634, 1.362, 23.244], [4.49, 10.112, 23.668], [6.929, 3.111, 23.613], [7.951, 0.593, 16.507], [2.149, 7.998, 16.109], [9.742, 6.609, 23.666], [1.631, 4.862, 21.658], [5.643, 8.036, 18.199], [8.298, 3.109, 22.143], [8.298, 6.61, 22.141], [4.488, 3.115, 23.67], [9.937, 8.1, 17.761], [7.233, 1.23, 18.406], [4.711, 0.316, 13.436], [9.409, 4.858, 21.858], [1.723, 4.703, 18.25], [3.048, 3.114, 22.141], [6.881, 1.361, 21.657], [0.223, 6.745, 20.054], [5.633, 4.863, 23.245], [5.766, 6.877, 16.562], [6.878, 4.863, 21.659], [9.244, 4.643, 14.924], [1.631, 1.364, 21.657], [9.409, 8.361, 21.854], [7.091, 8.666, 19.503], [8.4, 10.085, 20.085], [1.703, 1.562, 17.455], [9.214, 1.408, 19.326], [9.194, 4.708, 18.536], [4.16, 8.364, 21.855], [9.741, 10.109, 23.668], [1.953, 1.398, 19.455], [2.143, 8.366, 18.13], [3.853, 4.608, 18.886], [0.302, 10.567, 19.416], [3.657, 4.811, 14.999], [7.322, 4.969, 12.615], [3.938, 8.452, 19.41], [3.283, 0.609, 15.774], [10.381, 9.059, 13.82], [6.059, 5.503, 15.046], [3.75, 6.614, 16.411], [6.261, 8.967, 12.135], [4.813, 8.896, 13.524], [4.44, 1.834, 16.571], [9.423, 1.639, 17.314], [4.33, 1.281, 18.379], [8.189, 1.498, 12.934], [8.582, 1.434, 14.665], [0.303, 3.433, 16.58], [7.746, 9.296, 17.586], [1.137, 9.799, 15.802], [0.985, 7.492, 12.63], [3.206, 8.486, 14.496], [8.911, 9.422, 15.514], [4.051, 2.584, 12.102], [8.069, 2.969, 20.113], [7.886, 5.72, 14.315], [9.472, 2.46, 12.041]]}, "run_times": ["melt and quench of 2 cells with the learned potential PET-MAD, 64 runs (168 atoms): 2,430 to 6,181 s each on 4 vCPUs (AMD EPYC, Intel Xeon).", "r²SCAN relaxation, 128 runs (168 atoms): 105 to 1,023 s each on 16 vCPUs (AMD EPYC, Intel Xeon).", "HSE06 single point, 4 runs (168 atoms): 433 to 1,474 s each on 16 vCPUs (AMD EPYC, Intel Xeon)."]}